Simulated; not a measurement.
{"formula": "Cu2MnF8", "space_group": "Fmm2", "property": "electric field gradients and quadrupole couplings", "method": {"name": "r²SCAN+U (U = 3 eV on Cu and 1.7 eV on Mn)", "program": "dft", "known_error": "In our tests on 74 crystals, none a known magnet or with a U, 83 quadrupole couplings lay typically 10% from the measured ones, but small ones can be far off, and in four salts with nearly degenerate d orbitals Fe's Mössbauer splittings were mostly 1.6 to 3 times too large."}, "notes": ["The gradients are for atoms at rest. Vzz is the tensor's principal value of largest size. A coupling is the size of eQVzz/h, for the isotope's tabulated quadrupole moment Q (Stone, IAEA, INDC(NDS)-0833, 2021). A site's number counts its element's sites in the structure's order.", "The gradients are those of the magnetic state, whose order, uneven filling of the orbitals or slight distortion can give a site a gradient or an asymmetry that the structure's symmetry forbids. Where it makes a site's atoms differ, the largest is given. An NQR line leaves out the hyperfine field of that order, which would split it.", "The remaining notes are on the crystal's structure and ground state.", "In our tests on five chlorides and bromides, the gap in r²SCAN with a U was up to 1.5 eV too narrow. We have tested no fluoride, whose gap may be several eV too narrow.", "r²SCAN+U can choose the wrong magnetic order, or give one to a crystal that really has none.", "Where Cu is beyond divalent, the gap and the moments can be false: r²SCAN with a U gave both to LaCuO₃, whose films are paramagnetic metals (Wang et al., arXiv:2504.07369, 2025).", "With a U, an order of the d orbitals can distort a crystal far more than it really does."], "caution": "Some of these results are doubtful; see the notes after them.", "structure": {"cell": {"a": 6.288, "b": 6.61, "c": 11.518}, "sites": [["Cu", "4a", 0, 0, 0], ["Cu", "4a", 0, 0, 0.3558], ["Mn", "4a", 0, 0, 0.6399], ["F", "8c", 0, 0.2269, 0.8801], ["F", "8c", 0, 0.2283, 0.1302], ["F", "8d", 0.198, 0, 0.5134], ["F", "8d", 0.2152, 0, 0.7386]], "relaxed_in": "r²SCAN+U (U = 3 eV on Cu and 1.7 eV on Mn)", "starting_structure": "a calculated one from the Open Quantum Materials Database"}, "values": {"sites": {"Cu1": {"Vzz_1e21_V_per_m2": 31.3, "asymmetry": 0.16, "Vzz_axis": "along a (towards a neighbouring F)", "isotope": "63Cu", "quadrupole_coupling_size_MHz": 166, "highest_NQR_line_MHz": 83.6}, "Cu2": {"Vzz_1e21_V_per_m2": 18.9, "asymmetry": 0.03, "Vzz_axis": "along b (towards a neighbouring F)", "isotope": "63Cu", "quadrupole_coupling_size_MHz": 101, "highest_NQR_line_MHz": 50.3}, "Mn": {"Vzz_1e21_V_per_m2": -3.91, "asymmetry": 0.12, "isotope": "55Mn", "quadrupole_coupling_size_MHz": 31.2, "highest_NQR_line_MHz": 9.33}, "F1": {"Vzz_1e21_V_per_m2": 15.8, "asymmetry": 0.05}, "F2": {"Vzz_1e21_V_per_m2": 15.7, "asymmetry": 0.2}, "F3": {"Vzz_1e21_V_per_m2": 12.6, "asymmetry": 0.89}, "F4": {"Vzz_1e21_V_per_m2": 19.9, "asymmetry": 0.07}}}, "ground_state": {"method": "r²SCAN+U", "program": "dft", "energy_above_hull_meV_per_atom": 99, "magnetic_order": "antiferromagnetic", "kind_of_order_is_decided_in_this_method": false}, "notes_on_the_results": {"notes": ["By Löwdin's projections, Cu1's d orbitals hold 9.10 electrons, and dxy + dx²−y² − (dxz + dyz)/2 − dz² is +0.82, with z along the axis of Vzz; Cu2's d orbitals hold 9.13 electrons, and dxy + dx²−y² − (dxz + dyz)/2 − dz² is +0.81, with z along the axis of Vzz. These counts move charge from anions to cations, so they compare only between sites with like neighbours, and to about 0.03 electron. A positive imbalance makes Vzz more positive, but uneven p orbitals, which aren't counted, often outweigh it.", "Where the asymmetry is near 1, Vzz's sign and axis say little.", "The remaining notes are on the crystal's structure and ground state.", "The crystal's relaxation began in space group I-4 with 11 atoms in the primitive cell, and didn't keep that symmetry.", "The magnetic order is undecided, since the states that were compared may fill their orbitals differently.", "Against the structure on which the magnetic orders were first compared, the lowest one's relaxation strains the crystal by up to 2.6% and shifts atoms by up to 0.50 Å.", "The electrons with a U may settle in several states, and this is the lowest that a search found in this cell."]}, "run_times": {"this_property": ["r²SCAN+U single point with electric field gradients (22 atoms, 180 k-points, spin-polarised): 36 s on 16 vCPUs (AMD EPYC).", "r²SCAN+U single point (22 atoms, 180 k-points, spin-polarised): 52 s on 16 vCPUs (AMD EPYC).", "Together these used 23 vCPU-minutes."]}}